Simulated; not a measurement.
{"step": "CCHCHCC* → CHCHC* + C2*", "face": "Mo(321)", "about": "Part of a network of reactions for the thermal atomic layer deposition of Mo on itself. The slab was cut from the crystal at rev-vdW-DF2's lattice (a = 3.149 Å), and is 8.2 Å thick, with its lowest 45% of atoms held. It has narrow (110) terraces, between close-packed steps. In rev-vdW-DF2's tests of this slab with Cl, CO and an adatom, a finer k-mesh than the energies' moved an energy of adsorption by up to 0.02 eV (0.9%), a wider cell (where the site was the same) by 0.010 eV (0.5%), and more held layers by 0.007 eV (0.4%), where the percentages are of those energies' mean size.", "method": "Plane-wave PAW DFT in our DFT code. rev-vdW-DF2 made the structures and vibrations, from starts that learned potentials proposed, and r²SCAN+rVV10, optB88-vdW and RPBE are single points on those structures. optB88-vdW is close kin to rev-vdW-DF2, so their agreement shows little, and RPBE has no dispersion, so it binds large fragments too weakly. A star marks what is adsorbed. Each fragment is alone in its cell on a clean face, where a film that grows is crowded and rough. Energies are electronic, with no zero-point energy unless they say so. The slab is Mo66, with its lowest 30 atoms held, in a cell of 1.11 nm² by 25 Å, with a dipole correction. Its k-mesh is 2×2 shifted for structures and 3×3 for energies, which are extrapolated from a Gaussian smearing of 0.2 eV. Each energy had a search for lower electronic states. rev-vdW-DF2's also tested for a magnet, and the other methods have spin only where it found one. Wavenumbers are with the slab held still, so by the reduced mass the stretch of a bond to one of its atoms is too low, by up to about half where that atom is much the lighter. Reactants and products are each at their lowest found, and apart, from runs that aren't among those timed here. Atoms count as bonded within 1.22 times the sum of their covalent radii plus 0.1 Å, and hollows of different stacking aren't told apart.", "search": "The learned potential PET-MAD began 18 scans and 40 guesses with the bonds half made, and refined the lowest, which it also tried at 24 other places. Another learned potential climbed from 32 copies of the lowest tops. DFT tried 2 of the lowest paths, and a lower one may exist. Moves between sites and conformers are taken to be faster than the step. One calculator jumped between all these structures, which is the likely cause of any warning on its trajectory's energy.", "known_errors": ["Against 15 barriers of small molecules on Ru, Rh, Ir and NiAl, derived from measurements (three are those of functionals that match molecular beams, one of them RPBE), the mean absolute error was 0.41 eV (46% of the mean size) in rev-vdW-DF2, 0.50 (55%) in r²SCAN+rVV10, 0.35 (39%) in optB88-vdW and 0.16 (18%) in RPBE. On average rev-vdW-DF2 put the 7 from the gas 0.56 eV (77%) too low, the 5 splittings on the surface 0.29 eV (31%) too low and the 3 recombinations 0.28 eV (22%) too high. In rev-vdW-DF2, 29 differences between them of over 0.2 eV (0.87 on average) were 58% off, and 86% had the right sign. So rev-vdW-DF2 missed our pass mark (0.2 eV and 25%, with differences under 50% off and 85% right in sign). RPBE met it. Trends between faces are barely tested. No measured case had a halogen, a precursor or a large ligand, or was on Mo or a silicide.", "A random 162 steps were searched again on PET-MAD alone, about three times as hard and from another seed. In rev-vdW-DF2 its top was over 0.1 eV lower (about 14% of a typical barrier) in 24, and that much higher in 11. Only 10 of the lower ones were converged saddles that lead to the products, and those were at most 0.5 eV lower.", "As a test of the program alone, VASP made r²SCAN+rVV10 single points on the same structures for 1099 steps of smaller fragments without spin. Its barriers differed from our DFT code's by a mean 0.004 eV (0.6% of their mean size), and by at most 0.03."], "outcome": "The top is a saddle that was converged on DFT's forces, with a negative curvature along its mode. DFT relaxations from its two sides gave the structures before and after it. Those could stop at 0.05 eV/Å, so either may be a shelf and no true minimum.", "top_above_the_reactants_eV": {"rev-vdW-DF2": 1.08, "r²SCAN+rVV10": 1.18, "optB88-vdW": 1.02, "RPBE": 1.03, "range": "0.16 eV, 15% of their mean size (0.16 eV without RPBE)"}, "reaction_energy_eV": {"rev-vdW-DF2": -0.25, "r²SCAN+rVV10": -0.33, "optB88-vdW": -0.28, "RPBE": -0.39, "range": "0.14 eV, 45% of their mean size (0.08 eV without RPBE)", "signs": "agree"}, "rates": {"about": "By transition-state theory, at kT/h over the highest in free energy of the top and the two sides, with no tunnelling, diffusion or count of equivalent paths. Where two fragments meet, a constant is per site, and is to be multiplied by both coverages. The adsorbate's atoms vibrate harmonically on a rigid slab, with imaginary modes and those under 50 cm⁻¹ raised to that, which understates the entropy of what is loosely bound.", "°C": [200, 300, 400], "forward": {"rev-vdW-DF2_zero_point_change_to_the_top_eV": -0.06, "rev-vdW-DF2_prefactor_over_the_top_at_300_°C_per_s": "9.3e+12", "log10_rate_constant_per_s": {"rev-vdW-DF2": [2.0, 3.9, 5.3], "r²SCAN+rVV10": [1.0, 3.1, 4.6], "optB88-vdW": [2.6, 4.5, 5.8], "RPBE": [2.5, 4.4, 5.7], "range": [1.6, 1.4, 1.2], "range_without_RPBE": [1.6, 1.4, 1.2]}}, "backward": {"rev-vdW-DF2_zero_point_change_to_the_top_eV": -0.01, "rev-vdW-DF2_prefactor_over_the_top_at_300_°C_per_s": "6.7e+12", "log10_rate_constant_per_s": {"rev-vdW-DF2": [-1.3, 1.2, 2.9], "r²SCAN+rVV10": [-3.1, -0.3, 1.7], "optB88-vdW": [-1.0, 1.4, 3.2], "RPBE": [-2.2, 0.4, 2.3], "range": [2.1, 1.7, 1.5], "range_without_RPBE": [2.1, 1.7, 1.5]}}}, "in_rev-vdW-DF2": {"apart": {"CCHCHCC*": "C to 3 Mo (×3); C to 1 Mo (×2)", "CHCHC*": "C to 4 Mo; C to 1 Mo; C to 2 Mo", "C2*": "C to 4 Mo; C to 3 Mo"}, "along_the_path": {"before": {"eV_against_the_top_on_the_structures_mesh": -1.08, "parting_C2–C3_Å": 1.46, "bonded": "C to 4 Mo; C to 3 Mo (×2); C to 1 Mo (×2)"}, "top": {"eV_against_the_top_on_the_structures_mesh": 0.0, "parting_C2–C3_Å": 2.05, "bonded": "C to 3 Mo (×3); C to 1 Mo"}, "after": {"eV_against_the_top_on_the_structures_mesh": -0.86, "parting_C2–C3_Å": 3.0, "bonded": "C to 3 Mo (×3); C to 2 Mo"}}, "at_the_top": {"bonds_to_the_slab_Å": {"C1–Mo(s)": [2.04, 2.2, 2.62], "C2–Mo(s)": [2.14, 2.14, 2.26], "C3–Mo(s)": [2.11], "C7–Mo(s)": [2.08, 2.15, 2.21]}, "own_bonds_Å": {"C1–C2": 1.38, "C3–H4": 1.1, "C3–C5": 1.42, "C5–H6": 1.1, "C5–C7": 1.41}, "bader_charge_e": -2.53, "bader_charges_e": {"C1": -0.76, "C2": -0.65, "C3": -0.33, "H4": 0.03, "C5": -0.03, "H6": 0.03, "C7": -0.83}, "work_function_eV": {"clean": 4.45, "with_it": 4.42}, "d_band_centre_of_the_bonded_atoms_when_clean_eV": -0.2, "largest_move_of_a_slab_atom_Å": 0.17, "wavenumbers_cm-1": "296i 163 237 276 304 353 373 406 438 457 565 620 732 874 1044 1169 1196 1250 1344 2962 2983", "structure_Å": "C1 0.00 0.00 0.30; C2 -1.24 -0.52 0.65; C3 -2.60 0.61 1.68; H4 -2.51 0.14 2.68; C5 -2.20 1.97 1.59; H6 -1.82 2.49 2.48; C7 -2.24 2.64 0.36; Mo(s) -1.21 0.08 -1.53; Mo(s) 0.83 -1.77 -1.44; Mo(s) 1.69 0.64 -0.64; Mo(s) -1.22 -2.56 -0.01; Mo(s) -3.30 -0.62 0.12; Mo(s) -3.18 1.97 -1.45; Mo(s) -2.22 4.46 -0.65; Mo(s) -0.26 2.54 -0.63"}}, "run_times": ["a search for a fragment's poses with the learned potential PET-MAD (73 atoms): 375 s on 16 vCPUs (AMD EPYC).", "a search for a step's saddles with the learned potential PET-MAD (73 atoms): 484 s on 16 vCPUs (AMD EPYC).", "rev-vdW-DF2 search for a saddle and its ends in our DFT code, with the learned potential PET-MAD choosing the steps (73 atoms): 735 s on 16 vCPUs (AMD EPYC).", "rev-vdW-DF2 relaxation of a slab in our DFT code (66 atoms): 29 s on 16 vCPUs (AMD EPYC).", "rev-vdW-DF2 single point on a slab in our DFT code, with a search for lower electronic states, 3 runs (66 to 73 atoms): 16 to 843 s each on 16 vCPUs (AMD EPYC, Intel Xeon).", "r²SCAN+rVV10 single point on a slab in our DFT code, with a search for lower electronic states, 2 runs (66 to 73 atoms): 117 to 388 s each on 16 vCPUs (AMD EPYC, Intel Xeon).", "optB88-vdW single point on a slab in our DFT code, with a search for lower electronic states, 2 runs (66 to 73 atoms): 36 to 65 s each on 16 vCPUs (AMD EPYC, Intel Xeon).", "RPBE single point on a slab in our DFT code, with a search for lower electronic states, 2 runs (66 to 73 atoms): 34 to 66 s each on 16 vCPUs (AMD EPYC, Intel Xeon).", "searches for saddles and their ends with a learned potential, and not DFT (73 atoms): 8 s on one shared H100.", "rev-vdW-DF2 force constants of an adsorbate by finite differences in our DFT code, 2 runs (73 atoms): 526 to 864 s each on 16 vCPUs (AMD EPYC, Intel Xeon)."]}